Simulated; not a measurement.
{"formula": "Ca2SiSe4", "space_group": "Pnma", "property": "point defect", "of": {"defect": "interstitial Ca"}, "method": {"name": "HSE06 supercell at one k-point, with the atoms held where r²SCAN+rVV10 left them after a search in PBEsol, and corrected for its size", "program": "VASP 6.6.1, with our DFT code for the band gap and the permittivities, and pydefect 0.10.1 for the correction"}, "notes": ["Charges from +2 to 0 were calculated, in a supercell of 56 atoms whose images lie 10.7 Å apart. There, at one mean-value k-point, away from Γ, VASP relaxed seven defect structures with PBEsol, and then, with r²SCAN+rVV10, the best at each charge that the defect held. A relaxation stops, often at its first step in the second functional, once it is predicted to gain under 4 meV more in the first or 8 meV in the second, and that gain is counted. One that runs out of steps may have up to 50 meV left. The size correction (after Kumagai and Oba) uses a static permittivity of 7.8 to 8.6 by axis.", "Only its likeliest places were calculated, so a lower one may have been missed. Only the nearest neighbours are listed, so longer bonds may be left out.", "The remaining notes are on the crystal's structure and ground state.", "The gap in r²SCAN+rVV10 is typically 20 to 30% too narrow, by our tests."], "caution": "Some of these results are doubtful; see the notes after them.", "structure": {"cell": {"a": 14.038, "b": 8.527, "c": 6.521}, "sites": [["Ca", "4a", 0, 0, 0], ["Ca", "4c", 0.2275, 0.25, 0.4767], ["Si", "4c", 0.4074, 0.25, 0.9005], ["Se", "4c", 0.0586, 0.25, 0.7297], ["Se", "4c", 0.4085, 0.25, 0.2464], ["Se", "8d", 0.1702, 0.5399, 0.2606]], "relaxed_in": "r²SCAN+rVV10", "starting_structure": "a calculated one from the Materials Project"}, "values": {"host_band_gap_eV": 3.46, "stable_charges": [2, 0], "further_charges_may_be_stable": true, "transition_levels": [{"charges": "+2/0", "above_valence_band_eV": 2.56, "below_conduction_band_eV": 0.9}]}, "ground_state": {"method": "r²SCAN+rVV10", "program": "our DFT code", "energy_above_hull_meV_per_atom": 8, "magnetic_order": "none"}, "notes_on_the_results": {"notes": ["VASP then ran HSE06 on three of the defect's structures and on the perfect cell, with the atoms held. Those are the states that were stable in r²SCAN or might become so, and the hybrid hasn't tested any other charge. The valence-band top is the perfect cell's highest level, moved by r²SCAN's step from its k-point to the true top, and the gap of 3.5 eV is HSE06's by our DFT code.", "As the Fermi level rises through the gap, the defect's charge goes from +2 to 0. (+2/0) lies 2.56 eV above the valence-band top and 0.90 eV below the conduction-band bottom. It takes more than one electron at once (negative U), and there the charge +1 lies 0.13 eV higher. No negative state was found to be stable in the gap.", "Counting from the valence-band top, the study from r²SCAN+rVV10's energies, in the same gap, has (+2/0) at 2.45 eV.", "At a charge of +2, it has 6 Se at 2.83 to 3.06 Å, 1 Si at 3.03 Å and 1 Ca at 3.43 Å. At a charge of 0, it has 6 Se at 2.81 to 3.15 Å and 1 Si at 2.90 Å, and one Se atom has moved 0.7 Å away from it.", "No run was made at a negative charge, since the search stops where PBEsol shows no level of the defect's own for more electrons, so such a state isn't ruled out.", "HSE06 often makes so wide a gap too narrow, by a few tenths of an eV or, in the widest, by over 2 eV, so levels may lie further from one edge or both than is given, and one just inside the true gap may be missed.", "The remaining notes are on the crystal's structure and ground state.", "Learned potentials relaxed some other structures of this formula and put them higher, and DFT didn't calculate them, so one may still be lower."], "on_the_method": {"known_error": "This sort of defect wasn't checked systematically, but donors' levels deeper than 0.1 eV were 0.3 eV from measured ones on average, and anion vacancies' 0.5 eV."}}, "run_times": {"this_property": ["Our DFT code, r²SCAN single point (28 atoms, 12 k-points): 21 s on 4 vCPUs (AMD EPYC).", "Our DFT code, r²SCAN single point (28 atoms, 48 k-points): 18 s on 16 vCPUs (AMD EPYC).", "Our DFT code, r²SCAN single point with band energies, 3 runs (28 atoms, 12 k-points): from 12 s (bands at 12 k-points) to 42 s (bands at 80 k-points) on 16 vCPUs (AMD EPYC), summing to 78 s.", "Our DFT code, HSE06 single point with band energies (28 atoms, 18 k-points, bands at 3 k-points): 4.7 min on 32 vCPUs (AMD EPYC).", "Our DFT code, r²SCAN single point with band energies (28 atoms, 30 k-points, bands at 4 k-points): 15 s on 16 vCPUs (AMD EPYC).", "Our DFT code, r²SCAN DFPT Γ-point phonons, permittivity and Born charges with their ground state (28 atoms, 24 k-points, further k-points of its own for the field's response): 3.1 min on 16 vCPUs (AMD EPYC).", "pydefect, finite-size charge corrections, 9 runs: 2 to 3 s each on 4 vCPUs (AMD EPYC), summing to 26 s.", "Its runs, timed or not, include those on the perfect crystal, and the semilocal search for the defect's structures."]}}